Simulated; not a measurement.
{"formula": "La4Mn2As5", "space_group": "P-3m1", "property": "Bader charges", "method": {"name": "r²SCAN+rVV10, with Bader's analysis of the density", "program": "our DFT code", "known_error": "In our tests on over 100 crystals, our DFT code's and VASP's mean charges of an element differed by 0.01 e in the median, and by about 0.3 e at most, in perchlorates, where our DFT code's match a calculation with all the electrons."}, "notes": ["Sites are numbered by element in the order of the structure's list, and are given only where an element's atoms differ by 0.05 e or more.", "A Bader charge is not an oxidation state: in a salt it's usually smaller, and in an alloy it also counts how the atoms share the space.", "Our own script averages the atoms' charges, and gives any maximum of the density on a bond between two like atoms of a non-metal or metalloid to those atoms.", "Electrons between the atoms, as in an electride, count as an atom's unless the density has a maximum there.", "The remaining notes are on the crystal's structure and ground state.", "r²SCAN+rVV10 can give a metal moments that are too large, or that the real one lacks, and can choose the wrong order."], "values": {"mean_charges_e": {"La": 1.63, "Mn": 0.8, "As": -1.63}, "charges_of_unlike_sites_e": {"As1": -1.69, "As2": -1.52, "As3": -1.7}, "mean_basin_volumes_Å3": {"La": 22.9, "Mn": 15.2, "As": 32.9}}, "structure": {"cell": {"a": 4.313, "c": 17.774}, "sites": [["La", "2c", 0, 0, 0.2995], ["La", "2d", "1/3", "2/3", 0.1], ["Mn", "2d", "1/3", "2/3", 0.5484], ["As", "1a", 0, 0, 0], ["As", "2d", "1/3", "2/3", 0.4073], ["As", "2d", "1/3", "2/3", 0.7971]], "relaxed_in": "r²SCAN+rVV10", "starting_structure": "a calculated one from the Open Quantum Materials Database"}, "ground_state": {"method": "r²SCAN+rVV10", "program": "our DFT code", "energy_above_hull_meV_per_atom": 0, "magnetic_order": "antiferromagnetic"}, "run_times": {"this_property": ["Our DFT code, r²SCAN+rVV10 single point with Bader charges (11 atoms, 450 k-points, spin-polarised): 91 s on 16 vCPUs (Intel Xeon)."]}}